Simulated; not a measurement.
{"formula": "CeVO4", "space_group": "I4_1/amd", "property": "the elastic constants, and the bulk, shear and Young's moduli", "method": {"name": "small strains, starting from the crystal as relaxed in revPBE", "program": "our DFT code", "run_in": "revPBE", "as_run": ["Our DFT code strained the relaxed crystal, in revPBE."], "by_quantity": ["bulk modulus: revPBE, Hill's mean"], "in_general": "The cell is strained slightly along each independent direction, its atoms are relaxed, and the elastic constants are read from the stresses, in the ground state's own method and magnetic order. The moduli are Hill's means for a dense polycrystal at 0 K. They say how a perfect crystal gives at first, and nothing of when it yields or breaks. Our DFT code, VASP or ABINIT gives the forces and stresses, and our own scripts fit the constants to them. Outside our DFT code they also relax the atoms, and they correct VASP's stress for its cutoff.", "caveats": ["The ground state's runs didn't search the filling of the open d or f shell, so a state of lower energy, perhaps with a gap, may have been missed."]}, "notes": ["Our DFT code strained the relaxed crystal, in revPBE."], "caution": "Some of these results are doubtful; see the notes after them.", "values": {"bulk_modulus_in_GPa": 83, "shear_modulus_in_GPa": 38, "Young's_modulus_in_GPa": 98}, "structure": {"origin_choice": 2, "cell": {"a": 7.469, "c": 6.501}, "sites": [["Ce", "4a", 0, 0.75, 0.125], ["V", "4b", 0, 0.25, 0.375], ["O", "16h", 0, 0.0708, 0.2046]], "relaxed_in": "revPBE", "starting_structure": "a measured one from the Crystallography Open Database"}, "notes_on_the_results": {"notes": ["Elastic constants in GPa (atoms relaxed under strains of about 2%, x along a and y in the plane of a and b): C₁₁ = 148, C₁₂ = 14.8, C₁₃ = 54.8, C₃₃ = 251, C₄₄ = 37.0, C₆₆ = 11.9.", "A polycrystal, by Hill's mean: bulk modulus 83.5 GPa, shear modulus 37.6 GPa, Young's modulus 98.1 GPa, Poisson's ratio 0.30. The crystal is so anisotropic that the mean is only a rough guide, since Reuss's and Voigt's bounds put the shear modulus between 29.7 and 45.4 GPa."]}, "run_times": {"this_calculation": ["Our DFT code, revPBE relaxation in a fixed cell for the elastic constants, 5 runs (12 atoms, 11×11×11 k-mesh, spin-polarised): from 57 s (3 steps) to 14 min (7 steps) on 16 vCPUs, summing to 23 min."]}}